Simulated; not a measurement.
{"material": "amorphous Al₀.₈Sn₀.₂O₁.₃₇N₀.₁₅ on GaN", "family": "amorphous insulators on GaN and silicon carbide", "design": {"channel": "GaN", "host": "Al", "guest": "Sn", "share": 0.2, "nitrogen": 0.1}, "what": "one periodic stack of amorphous Al₀.₈Sn₀.₂O₁.₃₇N₀.₁₅ and GaN(0001), with two interfaces", "formula": "Al40Ga120Sn10H18N128O77", "method": "Quenched from the melt with the learned potential PET-MAD, and partly relaxed in r²SCAN with the channel's inner planes held. The barriers use this stack's line-up, HSE06 edges for the channel, and dielectric-dependent PBE0 edges for the vibrating glass. The channel is two mirrored halves, whose backs are capped with hydrogen and face each other across a gap.", "check_against_measurements": {"summary": "Barriers for holes were compared with 18 photoemission values from three groups, mostly of simple oxides on GaN. A change of insulator within one group's values was 0.63 eV off, against 1.03 eV for predicting no change, but among the metal oxides alone it was hardly better than predicting no change. Barriers for electrons failed the same check (1.6 eV off, no better than no change), and oxynitrides, the interface's own dipole and the other properties are unchecked.", "properties": {"barrier for holes": {"bar": "missed, with an error in a change of 0.63 eV, where 0.5 was allowed and predicting no change gives 1.03", "least_change_taken_as_resolved": "0.65 eV"}}, "failed": {"barrier for electrons": "an error in a change of 1.63 eV, against a bar of 0.50 and 1.60 for predicting no change"}}, "known_limit": "Against 12 measured cases on GaN and SiC, ten of this method's conduction edges were within about 0.8 eV, as often high as low. MgO's was about 3 eV too low, and that of an oxide of Al and Ti 1.5 eV too high. So a change in the barrier for electrons between insulators was no better than predicting none.", "caveats": ["By our own rule, a cell is partly crystallised if its cations' strongest Bragg peak is over half a perfect crystal's. Glassy ones have 0.15 to 0.4 of it, and some lie between.", "The hybrid's gaps of these glasses can miss those of real films by about 2 eV either way. Silica's is 9.9 eV against a measured 8.9 (Afanas'ev and Stesmans, 2000), and MgO's barriers on GaN are 2.3 eV for holes and 0.1 for electrons, against a measured 1.2 and 2.8 (Supardan and colleagues, 2019)."], "against_photoemission": "This very pair wasn't compared. In the check's Al₂O₃ on GaN, the insulator's conduction edge over the channel's valence edge is 0.13 eV above the median of 3 series of measurements (whose values span 0.8 eV), and the barrier for holes is within 0.1 eV of the median of 2 series of measurements (whose values span 0.8 eV). Nitrogen moves the valence edge, and this design may miss by another amount.", "quench_ps": 14.1, "partly_crystallised": false, "strongest_bragg_peak_of_the_cations": 0.204, "barriers_ev": {"electrons": 0.894, "holes": 0.808}, "r2scan_gap_at_one_k_point_ev": 1.146, "largest_force_left_ev_angstrom": 0.07, "structure_from_learned_potential": {"lattice_angstrom": [[9.567, 5.524, 0.0], [-9.567, 5.524, 0.0], [0.0, 0.0, 45.848]], "sites_fractional": [["Ga", 0.9924, 0.5071, 0.6117], ["Ga", 0.1615, 0.8361, 0.6092], ["Ga", 0.0013, 0.0077, 0.6116], ["Ga", 0.1599, 0.3366, 0.6102], ["Ga", 0.3234, 0.6615, 0.6114], ["Ga", 0.3326, 0.1769, 0.6119], ["Ga", 0.4998, 0.5045, 0.6115], ["Ga", 0.6602, 0.8298, 0.612], ["Ga", 0.4945, 0.9988, 0.6117], ["Ga", 0.6662, 0.3403, 0.6139], ["Ga", 0.8328, 0.6712, 0.6121], ["Ga", 0.8186, 0.1663, 0.6135], ["N", 0.1609, 0.6682, 0.5966], ["N", 0.3309, 0.0067, 0.5987], ["N", 0.1648, 0.1723, 0.5971], ["N", 0.3309, 0.5005, 0.5978], ["N", 0.494, 0.8302, 0.5978], ["N", 0.4996, 0.3386, 0.5977], ["N", 0.6664, 0.67, 0.5978], ["N", 0.8289, 0.0022, 0.6], ["N", 0.6568, 0.1686, 0.5976], ["N", 0.8293, 0.505, 0.5971], ["N", 0.9968, 0.8398, 0.5974], ["N", 0.9888, 0.3342, 0.599], ["Ga", 0.1658, 0.6662, 0.5547], ["Ga", 0.3339, 0.0017, 0.5555], ["Ga", 0.1669, 0.1672, 0.5549], ["Ga", 0.3337, 0.5002, 0.5551], ["Ga", 0.4993, 0.8328, 0.5553], ["Ga", 0.5009, 0.334, 0.5555], ["Ga", 0.667, 0.667, 0.5553], ["Ga", 0.8327, 0.0006, 0.5561], ["Ga", 0.6654, 0.1675, 0.5555], ["Ga", 0.8325, 0.5002, 0.5553], ["Ga", 0.999, 0.8338, 0.555], ["Ga", 0.9975, 0.3332, 0.5558], ["N", 0.0, 0.5, 0.5414], ["N", 0.1667, 0.8333, 0.5414], ["N", 0.0, 0.0, 0.5414], ["N", 0.1667, 0.3333, 0.5414], ["N", 0.3333, 0.6667, 0.5414], ["N", 0.3333, 0.1667, 0.5414], ["N", 0.5, 0.5, 0.5414], ["N", 0.6667, 0.8333, 0.5414], ["N", 0.5, 0.0, 0.5414], ["N", 0.6667, 0.3333, 0.5414], ["N", 0.8333, 0.6667, 0.5414], ["N", 0.8333, 0.1667, 0.5414], ["Ga", 0.0, 0.5, 0.4987], ["Ga", 0.1667, 0.8333, 0.4987], ["Ga", 0.0, 0.0, 0.4987], ["Ga", 0.1667, 0.3333, 0.4987], ["Ga", 0.3333, 0.6667, 0.4987], ["Ga", 0.3333, 0.1667, 0.4987], ["Ga", 0.5, 0.5, 0.4987], ["Ga", 0.6667, 0.8333, 0.4987], ["Ga", 0.5, 0.0, 0.4987], ["Ga", 0.6667, 0.3333, 0.4987], ["Ga", 0.8333, 0.6667, 0.4987], ["Ga", 0.8333, 0.1667, 0.4987], ["N", 0.1667, 0.6667, 0.4847], ["N", 0.3333, 1.0, 0.4847], ["N", 0.1667, 0.1667, 0.4847], ["N", 0.3333, 0.5, 0.4847], ["N", 0.5, 0.8333, 0.4847], ["N", 0.5, 0.3333, 0.4847], ["N", 0.6667, 0.6667, 0.4847], ["N", 0.8333, 1.0, 0.4847], ["N", 0.6667, 0.1667, 0.4847], ["N", 0.8333, 0.5, 0.4847], ["N", 0.0, 0.8333, 0.4847], ["N", 1.0, 0.3333, 0.4847], ["Ga", 0.1667, 0.6667, 0.442], ["Ga", 0.3333, 1.0, 0.442], ["Ga", 0.1667, 0.1667, 0.442], ["Ga", 0.3333, 0.5, 0.442], ["Ga", 0.5, 0.8333, 0.442], ["Ga", 0.5, 0.3333, 0.442], ["Ga", 0.6667, 0.6667, 0.442], ["Ga", 0.8333, 1.0, 0.442], ["Ga", 0.6667, 0.1667, 0.442], ["Ga", 0.8333, 0.5, 0.442], ["Ga", 0.0, 0.8333, 0.442], ["Ga", 1.0, 0.3333, 0.442], ["N", 0.0, 0.5, 0.4281], ["N", 0.1667, 0.8333, 0.4281], ["N", 0.0, 0.0, 0.4281], ["N", 0.1667, 0.3333, 0.4281], ["N", 0.3333, 0.6667, 0.4281], ["N", 0.3333, 0.1667, 0.4281], ["N", 0.5, 0.5, 0.4281], ["N", 0.6667, 0.8333, 0.4281], ["N", 0.5, 0.0, 0.4281], ["N", 0.6667, 0.3333, 0.4281], ["N", 0.8333, 0.6667, 0.4281], ["N", 0.8333, 0.1667, 0.4281], ["Ga", 0.0, 0.5, 0.3854], ["Ga", 0.1667, 0.8333, 0.3854], ["Ga", 0.0, 0.0, 0.3854], ["Ga", 0.1667, 0.3333, 0.3854], ["Ga", 0.3333, 0.6667, 0.3854], ["Ga", 0.3333, 0.1667, 0.3854], ["Ga", 0.5, 0.5, 0.3854], ["Ga", 0.6667, 0.8333, 0.3854], ["Ga", 0.5, 0.0, 0.3854], ["Ga", 0.6667, 0.3333, 0.3854], ["Ga", 0.8333, 0.6667, 0.3854], ["Ga", 0.8333, 0.1667, 0.3854], ["N", 0.1667, 0.6667, 0.3714], ["N", 0.3333, 1.0, 0.3714], ["N", 0.1667, 0.1667, 0.3714], ["N", 0.3333, 0.5, 0.3714], ["N", 0.5, 0.8333, 0.3714], ["N", 0.5, 0.3333, 0.3714], ["N", 0.6667, 0.6667, 0.3714], ["N", 0.8333, 1.0, 0.3714], ["N", 0.6667, 0.1667, 0.3714], ["N", 0.8333, 0.5, 0.3714], ["N", 0.0, 0.8333, 0.3714], ["N", 1.0, 0.3333, 0.3714], ["H", 0.3333, 1.0, 0.3492], ["H", 0.1667, 0.1667, 0.3492], ["H", 0.3333, 0.5, 0.3492], ["H", 0.5, 0.8333, 0.3492], ["H", 0.6667, 0.6667, 0.3492], ["H", 0.6667, 0.1667, 0.3492], ["H", 0.8333, 0.5, 0.3492], ["H", 0.0, 0.8333, 0.3492], ["H", 1.0, 0.3333, 0.3492], ["Ga", 0.002, 0.4941, 0.9992], ["Ga", 0.176, 0.8278, 0.9997], ["Ga", 0.0105, 0.9988, 0.9973], ["Ga", 0.1722, 0.3289, 0.9984], ["Ga", 0.3434, 0.6691, 0.9978], ["Ga", 0.3377, 0.1654, 0.9997], ["Ga", 0.5061, 0.4995, 0.0016], ["Ga", 0.6716, 0.8321, 0.0015], ["Ga", 0.506, 0.998, 0.9991], ["Ga", 0.6709, 0.3289, 0.0026], ["Ga", 0.8402, 0.6657, 0.0014], ["Ga", 0.8421, 0.1607, 0.0004], ["N", 0.1702, 0.6589, 0.0131], ["N", 0.3379, 0.9988, 0.0132], ["N", 0.1711, 0.1643, 0.0137], ["N", 0.3371, 0.4972, 0.0129], ["N", 0.5072, 0.8351, 0.015], ["N", 0.5044, 0.3313, 0.0141], ["N", 0.673, 0.6648, 0.0146], ["N", 0.8427, 0.9953, 0.0142], ["N", 0.675, 0.1651, 0.0146], ["N", 0.8382, 0.4975, 0.0142], ["N", 0.0087, 0.8324, 0.0134], ["N", 0.0069, 0.332, 0.0135], ["Ga", 0.1673, 0.6654, 0.056], ["Ga", 0.3341, 0.9999, 0.0561], ["Ga", 0.1665, 0.1662, 0.0562], ["Ga", 0.3329, 0.4998, 0.0559], ["Ga", 0.5006, 0.8337, 0.0568], ["Ga", 0.5, 0.3328, 0.0569], ["Ga", 0.6676, 0.6668, 0.0571], ["Ga", 0.835, 0.9994, 0.0565], ["Ga", 0.6676, 0.1655, 0.0568], ["Ga", 0.8346, 0.4999, 0.057], ["Ga", 0.0017, 0.8345, 0.0561], ["Ga", 0.0011, 0.3333, 0.0562], ["N", 0.0, 0.5, 0.0706], ["N", 0.1667, 0.8333, 0.0706], ["N", 0.0, 0.0, 0.0706], ["N", 0.1667, 0.3333, 0.0706], ["N", 0.3333, 0.6667, 0.0706], ["N", 0.3333, 0.1667, 0.0706], ["N", 0.5, 0.5, 0.0706], ["N", 0.6667, 0.8333, 0.0706], ["N", 0.5, 0.0, 0.0706], ["N", 0.6667, 0.3333, 0.0706], ["N", 0.8333, 0.6667, 0.0706], ["N", 0.8333, 0.1667, 0.0706], ["Ga", 0.0, 0.5, 0.1133], ["Ga", 0.1667, 0.8333, 0.1133], ["Ga", 0.0, 0.0, 0.1133], ["Ga", 0.1667, 0.3333, 0.1133], ["Ga", 0.3333, 0.6667, 0.1133], ["Ga", 0.3333, 0.1667, 0.1133], ["Ga", 0.5, 0.5, 0.1133], ["Ga", 0.6667, 0.8333, 0.1133], ["Ga", 0.5, 0.0, 0.1133], ["Ga", 0.6667, 0.3333, 0.1133], ["Ga", 0.8333, 0.6667, 0.1133], ["Ga", 0.8333, 0.1667, 0.1133], ["N", 0.1667, 0.6667, 0.1273], ["N", 0.3333, 1.0, 0.1273], ["N", 0.1667, 0.1667, 0.1273], ["N", 0.3333, 0.5, 0.1273], ["N", 0.5, 0.8333, 0.1273], ["N", 0.5, 0.3333, 0.1273], ["N", 0.6667, 0.6667, 0.1273], ["N", 0.8333, 1.0, 0.1273], ["N", 0.6667, 0.1667, 0.1273], ["N", 0.8333, 0.5, 0.1273], ["N", 0.0, 0.8333, 0.1273], ["N", 1.0, 0.3333, 0.1273], ["Ga", 0.1667, 0.6667, 0.1699], ["Ga", 0.3333, 1.0, 0.1699], ["Ga", 0.1667, 0.1667, 0.1699], ["Ga", 0.3333, 0.5, 0.1699], ["Ga", 0.5, 0.8333, 0.1699], ["Ga", 0.5, 0.3333, 0.1699], ["Ga", 0.6667, 0.6667, 0.1699], ["Ga", 0.8333, 1.0, 0.1699], ["Ga", 0.6667, 0.1667, 0.1699], ["Ga", 0.8333, 0.5, 0.1699], ["Ga", 0.0, 0.8333, 0.1699], ["Ga", 1.0, 0.3333, 0.1699], ["N", 0.0, 0.5, 0.1839], ["N", 0.1667, 0.8333, 0.1839], ["N", 0.0, 0.0, 0.1839], ["N", 0.1667, 0.3333, 0.1839], ["N", 0.3333, 0.6667, 0.1839], ["N", 0.3333, 0.1667, 0.1839], ["N", 0.5, 0.5, 0.1839], ["N", 0.6667, 0.8333, 0.1839], ["N", 0.5, 0.0, 0.1839], ["N", 0.6667, 0.3333, 0.1839], ["N", 0.8333, 0.6667, 0.1839], ["N", 0.8333, 0.1667, 0.1839], ["Ga", 0.0, 0.5, 0.2266], ["Ga", 0.1667, 0.8333, 0.2266], ["Ga", 0.0, 0.0, 0.2266], ["Ga", 0.1667, 0.3333, 0.2266], ["Ga", 0.3333, 0.6667, 0.2266], ["Ga", 0.3333, 0.1667, 0.2266], ["Ga", 0.5, 0.5, 0.2266], ["Ga", 0.6667, 0.8333, 0.2266], ["Ga", 0.5, 0.0, 0.2266], ["Ga", 0.6667, 0.3333, 0.2266], ["Ga", 0.8333, 0.6667, 0.2266], ["Ga", 0.8333, 0.1667, 0.2266], ["N", 0.1667, 0.6667, 0.2406], ["N", 0.3333, 1.0, 0.2406], ["N", 0.1667, 0.1667, 0.2406], ["N", 0.3333, 0.5, 0.2406], ["N", 0.5, 0.8333, 0.2406], ["N", 0.5, 0.3333, 0.2406], ["N", 0.6667, 0.6667, 0.2406], ["N", 0.8333, 1.0, 0.2406], ["N", 0.6667, 0.1667, 0.2406], ["N", 0.8333, 0.5, 0.2406], ["N", 0.0, 0.8333, 0.2406], ["N", 1.0, 0.3333, 0.2406], ["H", 0.3333, 1.0, 0.2628], ["H", 0.1667, 0.1667, 0.2628], ["H", 0.3333, 0.5, 0.2628], ["H", 0.5, 0.8333, 0.2628], ["H", 0.6667, 0.6667, 0.2628], ["H", 0.6667, 0.1667, 0.2628], ["H", 0.8333, 0.5, 0.2628], ["H", 0.0, 0.8333, 0.2628], ["H", 1.0, 0.3333, 0.2628], ["Al", 0.8146, 0.9819, 0.7223], ["Al", 0.2981, 0.7979, 0.663], ["Al", 0.1405, 0.7672, 0.8264], ["O", 0.2482, 0.1972, 0.8484], ["N", 0.0181, 0.8138, 0.8106], ["O", 0.4558, 0.9453, 0.7503], ["O", 0.4653, 0.9359, 0.6513], ["O", 0.4729, 0.6064, 0.9096], ["O", 0.5041, 0.344, 0.8065], ["O", 0.5267, 0.0379, 0.9606], ["N", 0.8437, 0.1471, 0.9589], ["O", 0.1554, 0.4949, 0.7039], ["O", 0.7152, 0.9301, 0.7564], ["Al", 0.3007, 0.2521, 0.73], ["Al", 0.6105, 0.2983, 0.7283], ["Al", 0.2725, 0.7409, 0.9353], ["Al", 0.6614, 0.461, 0.7895], ["O", 0.2019, 0.583, 0.9155], ["O", 0.9274, 0.2972, 0.6881], ["O", 0.0797, 0.5898, 0.8305], ["Al", 0.8, 0.7327, 0.832], ["O", 0.7699, 0.4043, 0.7048], ["Al", 0.3105, 0.6457, 0.714], ["Sn", 0.5188, 0.0635, 0.8932], ["Al", 0.2695, 0.4774, 0.9051], ["O", 0.5305, 0.5235, 0.9603], ["O", 0.0354, 0.7751, 0.9103], ["O", 0.9433, 0.1447, 0.735], ["Al", 0.8494, 0.3132, 0.7747], ["O", 0.8728, 0.8052, 0.7555], ["O", 0.6768, 0.3362, 0.9604], ["O", 0.1845, 0.8837, 0.8567], ["O", 0.5234, 0.4196, 0.8718], ["N", 0.6764, 0.3655, 0.6545], ["Al", 0.7696, 0.8974, 0.8731], ["Al", 0.1782, 0.2042, 0.6682], ["Al", 0.0382, 0.3157, 0.7185], ["O", 0.14, 0.3303, 0.6503], ["O", 0.0257, 0.3034, 0.9055], ["O", 0.8558, 0.1725, 0.7936], ["O", 0.677, 0.6342, 0.7055], ["Al", 0.5258, 0.6807, 0.9448], ["N", 0.3869, 0.7071, 0.959], ["O", 0.8744, 0.658, 0.961], ["O", 0.6986, 0.2168, 0.7525], ["O", 0.6359, 0.814, 0.6533], ["Al", 0.8918, 0.4786, 0.8343], ["O", 0.895, 0.8971, 0.7024], ["O", 0.5261, 0.5196, 0.652], ["O", 0.6359, 0.4478, 0.7509], ["O", 0.3389, 0.2075, 0.96], ["Al", 0.7133, 0.7757, 0.777], ["Al", 0.5113, 0.3595, 0.6676], ["O", 0.1756, 0.2562, 0.704], ["N", 0.7091, 0.173, 0.9094], ["O", 0.5928, 0.0251, 0.8005], ["O", 0.0529, 0.0343, 0.6515], ["O", 0.9962, 0.3387, 0.8422], ["O", 0.1703, 0.8045, 0.9592], ["O", 0.1946, 0.8647, 0.7504], ["O", 0.3039, 0.6582, 0.7527], ["O", 0.6566, 0.7164, 0.8604], ["Al", 0.3269, 0.2569, 0.8118], ["O", 0.3161, 0.4996, 0.866], ["O", 0.5619, 0.1534, 0.6992], ["O", 0.7915, 0.3629, 0.8634], ["O", 0.7175, 0.6339, 0.7996], ["O", 0.9783, 0.5073, 0.6527], ["Sn", 0.0786, 0.9298, 0.7731], ["Al", 0.0197, 0.8168, 0.9454], ["Al", 0.1867, 0.9024, 0.895], ["Sn", 0.5088, 0.3613, 0.9364], ["O", 0.0161, 0.047, 0.8018], ["O", 0.3527, 0.4179, 0.7484], ["Al", 0.5328, 0.5206, 0.731], ["Sn", 0.3654, 0.0048, 0.7182], ["Sn", 0.0934, 0.9951, 0.8376], ["O", 0.4508, 0.6306, 0.7024], ["O", 0.8627, 0.6896, 0.6519], ["O", 0.9114, 0.8863, 0.8572], ["N", 0.7513, 0.0407, 0.856], ["Al", 0.8379, 0.9762, 0.9445], ["O", 0.1424, 0.2998, 0.9577], ["O", 0.6875, 0.8223, 0.9608], ["O", 0.2822, 0.0781, 0.8026], ["O", 0.2693, 0.6351, 0.6505], ["O", 0.1598, 0.1262, 0.7548], ["O", 0.3464, 0.5984, 0.8068], ["O", 0.4769, 0.2176, 0.9082], ["Al", 0.3046, 0.8074, 0.7671], ["O", 0.2994, 0.837, 0.8053], ["O", 0.3364, 0.8888, 0.9081], ["Al", 0.5793, 0.6624, 0.677], ["Sn", 0.1908, 0.4702, 0.8313], ["O", 0.2072, 0.0716, 0.9023], ["Al", 0.747, 0.0232, 0.8169], ["Al", 0.6315, 0.0328, 0.7608], ["O", 0.9536, 0.6874, 0.7008], ["Al", 0.7031, 0.4555, 0.8753], ["N", 0.017, 0.9882, 0.9545], ["Al", 0.844, 0.7337, 0.7202], ["Al", 0.8433, 0.534, 0.6745], ["O", 0.213, 0.3272, 0.8018], ["Al", 0.0811, 0.4403, 0.6689], ["O", 0.3082, 0.3282, 0.9126], ["Al", 0.6881, 0.1594, 0.9479], ["O", 0.7194, 0.4822, 0.9143], ["O", 0.9583, 0.4487, 0.9568], ["O", 0.814, 0.5837, 0.8484], ["O", 0.316, 0.8042, 0.7007], ["O", 0.1679, 0.8315, 0.6497], ["Al", 0.9974, 0.3116, 0.9433], ["O", 0.4723, 0.3692, 0.7045], ["O", 0.4166, 0.1817, 0.7401], ["Sn", 0.041, 0.2014, 0.7757], ["O", 0.2145, 0.0152, 0.6956], ["Sn", 0.4345, 0.042, 0.8184], ["Sn", 0.8604, 0.2265, 0.8772], ["Al", 0.6286, 0.9641, 0.6674], ["Al", 0.8288, 0.4948, 0.9442], ["Al", 0.7391, 0.2568, 0.6802], ["O", 0.5552, 0.6484, 0.7599], ["O", 0.7417, 0.8631, 0.8107], ["O", 0.3418, 0.2344, 0.6514], ["Al", 0.3596, 0.225, 0.8805], ["O", 0.0215, 0.3712, 0.7582], ["N", 0.4565, 0.122, 0.8576], ["Al", 0.5049, 0.572, 0.8732], ["O", 0.682, 0.9802, 0.7024], ["O", 0.793, 0.9306, 0.9093], ["Sn", 0.0355, 0.8685, 0.6758], ["Al", 0.3768, 0.5619, 0.7714], ["O", 0.8106, 0.4208, 0.7982], ["O", 0.7399, 0.1296, 0.6512], ["Al", 0.1873, 0.163, 0.9361]]}, "structure_after_r2scan": {"lattice_angstrom": [[9.567, 5.524, 0.0], [-9.567, 5.524, 0.0], [0.0, 0.0, 45.848]], "sites_fractional": [["Ga", 0.992, 0.5065, 0.612], ["Ga", 0.1611, 0.8356, 0.6096], ["Ga", 0.001, 0.0071, 0.6119], ["Ga", 0.1595, 0.3362, 0.6105], ["Ga", 0.3228, 0.6612, 0.6116], ["Ga", 0.3322, 0.1764, 0.6122], ["Ga", 0.4995, 0.5038, 0.6119], ["Ga", 0.6596, 0.8287, 0.6122], ["Ga", 0.4939, 0.9979, 0.6118], ["Ga", 0.6654, 0.3393, 0.6141], ["Ga", 0.8326, 0.6706, 0.6123], ["Ga", 0.818, 0.1653, 0.6137], ["N", 0.1604, 0.668, 0.5967], ["N", 0.3305, 0.0062, 0.5989], ["N", 0.1645, 0.1719, 0.5973], ["N", 0.3306, 0.5002, 0.5981], ["N", 0.4937, 0.8297, 0.5979], ["N", 0.4989, 0.3382, 0.5978], ["N", 0.6659, 0.6691, 0.598], ["N", 0.8286, 0.0014, 0.6002], ["N", 0.6564, 0.1676, 0.5978], ["N", 0.8291, 0.5045, 0.5973], ["N", 0.9967, 0.8395, 0.5976], ["N", 0.9884, 0.3338, 0.5991], ["Ga", 0.1656, 0.6662, 0.5548], ["Ga", 0.3339, 0.0017, 0.5556], ["Ga", 0.1669, 0.1673, 0.5551], ["Ga", 0.3337, 0.5002, 0.5553], ["Ga", 0.4992, 0.8328, 0.5554], ["Ga", 0.5007, 0.3341, 0.5557], ["Ga", 0.6669, 0.6669, 0.5554], ["Ga", 0.8327, 0.0005, 0.5562], ["Ga", 0.6653, 0.1674, 0.5557], ["Ga", 0.8325, 0.5002, 0.5554], ["Ga", 0.999, 0.8338, 0.5552], ["Ga", 0.9974, 0.3332, 0.5559], ["N", 0.0, 0.5, 0.5414], ["N", 0.1667, 0.8333, 0.5414], ["N", 0.0, 0.0, 0.5414], ["N", 0.1667, 0.3333, 0.5414], ["N", 0.3333, 0.6667, 0.5414], ["N", 0.3333, 0.1667, 0.5414], ["N", 0.5, 0.5, 0.5414], ["N", 0.6667, 0.8333, 0.5414], ["N", 0.5, 0.0, 0.5414], ["N", 0.6667, 0.3333, 0.5414], ["N", 0.8333, 0.6667, 0.5414], ["N", 0.8333, 0.1667, 0.5414], ["Ga", 0.0, 0.5, 0.4987], ["Ga", 0.1667, 0.8333, 0.4987], ["Ga", 0.0, 0.0, 0.4987], ["Ga", 0.1667, 0.3333, 0.4987], ["Ga", 0.3333, 0.6667, 0.4987], ["Ga", 0.3333, 0.1667, 0.4987], ["Ga", 0.5, 0.5, 0.4987], ["Ga", 0.6667, 0.8333, 0.4987], ["Ga", 0.5, 0.0, 0.4987], ["Ga", 0.6667, 0.3333, 0.4987], ["Ga", 0.8333, 0.6667, 0.4987], ["Ga", 0.8333, 0.1667, 0.4987], ["N", 0.1667, 0.6667, 0.4847], ["N", 0.3333, 1.0, 0.4847], ["N", 0.1667, 0.1667, 0.4847], ["N", 0.3333, 0.5, 0.4847], ["N", 0.5, 0.8333, 0.4847], ["N", 0.5, 0.3333, 0.4847], ["N", 0.6667, 0.6667, 0.4847], ["N", 0.8333, 1.0, 0.4847], ["N", 0.6667, 0.1667, 0.4847], ["N", 0.8333, 0.5, 0.4847], ["N", 0.0, 0.8333, 0.4847], ["N", 1.0, 0.3333, 0.4847], ["Ga", 0.1667, 0.6667, 0.442], ["Ga", 0.3333, 1.0, 0.442], ["Ga", 0.1667, 0.1667, 0.442], ["Ga", 0.3333, 0.5, 0.442], ["Ga", 0.5, 0.8333, 0.442], ["Ga", 0.5, 0.3333, 0.442], ["Ga", 0.6667, 0.6667, 0.442], ["Ga", 0.8333, 1.0, 0.442], ["Ga", 0.6667, 0.1667, 0.442], ["Ga", 0.8333, 0.5, 0.442], ["Ga", 0.0, 0.8333, 0.442], ["Ga", 1.0, 0.3333, 0.442], ["N", 0.0, 0.5, 0.4281], ["N", 0.1667, 0.8333, 0.4281], ["N", 0.0, 0.0, 0.4281], ["N", 0.1667, 0.3333, 0.4281], ["N", 0.3333, 0.6667, 0.4281], ["N", 0.3333, 0.1667, 0.4281], ["N", 0.5, 0.5, 0.4281], ["N", 0.6667, 0.8333, 0.4281], ["N", 0.5, 0.0, 0.4281], ["N", 0.6667, 0.3333, 0.4281], ["N", 0.8333, 0.6667, 0.4281], ["N", 0.8333, 0.1667, 0.4281], ["Ga", 0.0, 0.5, 0.3854], ["Ga", 0.1667, 0.8333, 0.3854], ["Ga", 0.0, 0.0, 0.3854], ["Ga", 0.1667, 0.3333, 0.3854], ["Ga", 0.3333, 0.6667, 0.3854], ["Ga", 0.3333, 0.1667, 0.3854], ["Ga", 0.5, 0.5, 0.3854], ["Ga", 0.6667, 0.8333, 0.3854], ["Ga", 0.5, 0.0, 0.3854], ["Ga", 0.6667, 0.3333, 0.3854], ["Ga", 0.8333, 0.6667, 0.3854], ["Ga", 0.8333, 0.1667, 0.3854], ["N", 0.1667, 0.6667, 0.3714], ["N", 0.3333, 1.0, 0.3714], ["N", 0.1667, 0.1667, 0.3714], ["N", 0.3333, 0.5, 0.3714], ["N", 0.5, 0.8333, 0.3714], ["N", 0.5, 0.3333, 0.3714], ["N", 0.6667, 0.6667, 0.3714], ["N", 0.8333, 1.0, 0.3714], ["N", 0.6667, 0.1667, 0.3714], ["N", 0.8333, 0.5, 0.3714], ["N", 0.0, 0.8333, 0.3714], ["N", 1.0, 0.3333, 0.3714], ["H", 0.3333, 1.0, 0.3492], ["H", 0.1667, 0.1667, 0.3492], ["H", 0.3333, 0.5, 0.3492], ["H", 0.5, 0.8333, 0.3492], ["H", 0.6667, 0.6667, 0.3492], ["H", 0.6667, 0.1667, 0.3492], ["H", 0.8333, 0.5, 0.3492], ["H", 0.0, 0.8333, 0.3492], ["H", 1.0, 0.3333, 0.3492], ["Ga", 0.0004, 0.4932, 0.9992], ["Ga", 0.1739, 0.8264, 0.9997], ["Ga", 0.0085, 0.9981, 0.9975], ["Ga", 0.1701, 0.3281, 0.9983], ["Ga", 0.3423, 0.6689, 0.9976], ["Ga", 0.3359, 0.1651, 0.9997], ["Ga", 0.5044, 0.4991, 0.0014], ["Ga", 0.6701, 0.8318, 0.0016], ["Ga", 0.5033, 0.9968, 0.9994], ["Ga", 0.6692, 0.3281, 0.0026], ["Ga", 0.838, 0.6645, 0.0016], ["Ga", 0.8399, 0.1597, 0.0004], ["N", 0.1689, 0.6581, 0.0132], ["N", 0.3355, 0.9981, 0.0133], ["N", 0.1697, 0.1641, 0.0138], ["N", 0.3356, 0.4964, 0.0129], ["N", 0.5061, 0.8346, 0.0152], ["N", 0.5033, 0.3311, 0.014], ["N", 0.6713, 0.6641, 0.0147], ["N", 0.8411, 0.9947, 0.0143], ["N", 0.6734, 0.1646, 0.0147], ["N", 0.8368, 0.4965, 0.0143], ["N", 0.007, 0.8313, 0.0135], ["N", 0.0053, 0.3312, 0.0135], ["Ga", 0.1671, 0.6652, 0.056], ["Ga", 0.3337, 0.9998, 0.0561], ["Ga", 0.1664, 0.1663, 0.0561], ["Ga", 0.3326, 0.4996, 0.0558], ["Ga", 0.5005, 0.8338, 0.0568], ["Ga", 0.4998, 0.3329, 0.0569], ["Ga", 0.6673, 0.6668, 0.0571], ["Ga", 0.8348, 0.9993, 0.0565], ["Ga", 0.6674, 0.1655, 0.0568], ["Ga", 0.8344, 0.4998, 0.0569], ["Ga", 0.0016, 0.8344, 0.0562], ["Ga", 0.001, 0.3333, 0.0562], ["N", 0.0, 0.5, 0.0706], ["N", 0.1667, 0.8333, 0.0706], ["N", 0.0, 0.0, 0.0706], ["N", 0.1667, 0.3333, 0.0706], ["N", 0.3333, 0.6667, 0.0706], ["N", 0.3333, 0.1667, 0.0706], ["N", 0.5, 0.5, 0.0706], ["N", 0.6667, 0.8333, 0.0706], ["N", 0.5, 0.0, 0.0706], ["N", 0.6667, 0.3333, 0.0706], ["N", 0.8333, 0.6667, 0.0706], ["N", 0.8333, 0.1667, 0.0706], ["Ga", 0.0, 0.5, 0.1133], ["Ga", 0.1667, 0.8333, 0.1133], ["Ga", 0.0, 0.0, 0.1133], ["Ga", 0.1667, 0.3333, 0.1133], ["Ga", 0.3333, 0.6667, 0.1133], ["Ga", 0.3333, 0.1667, 0.1133], ["Ga", 0.5, 0.5, 0.1133], ["Ga", 0.6667, 0.8333, 0.1133], ["Ga", 0.5, 0.0, 0.1133], ["Ga", 0.6667, 0.3333, 0.1133], ["Ga", 0.8333, 0.6667, 0.1133], ["Ga", 0.8333, 0.1667, 0.1133], ["N", 0.1667, 0.6667, 0.1273], ["N", 0.3333, 1.0, 0.1273], ["N", 0.1667, 0.1667, 0.1273], ["N", 0.3333, 0.5, 0.1273], ["N", 0.5, 0.8333, 0.1273], ["N", 0.5, 0.3333, 0.1273], ["N", 0.6667, 0.6667, 0.1273], ["N", 0.8333, 1.0, 0.1273], ["N", 0.6667, 0.1667, 0.1273], ["N", 0.8333, 0.5, 0.1273], ["N", 0.0, 0.8333, 0.1273], ["N", 1.0, 0.3333, 0.1273], ["Ga", 0.1667, 0.6667, 0.1699], ["Ga", 0.3333, 1.0, 0.1699], ["Ga", 0.1667, 0.1667, 0.1699], ["Ga", 0.3333, 0.5, 0.1699], ["Ga", 0.5, 0.8333, 0.1699], ["Ga", 0.5, 0.3333, 0.1699], ["Ga", 0.6667, 0.6667, 0.1699], ["Ga", 0.8333, 1.0, 0.1699], ["Ga", 0.6667, 0.1667, 0.1699], ["Ga", 0.8333, 0.5, 0.1699], ["Ga", 0.0, 0.8333, 0.1699], ["Ga", 1.0, 0.3333, 0.1699], ["N", 0.0, 0.5, 0.1839], ["N", 0.1667, 0.8333, 0.1839], ["N", 0.0, 0.0, 0.1839], ["N", 0.1667, 0.3333, 0.1839], ["N", 0.3333, 0.6667, 0.1839], ["N", 0.3333, 0.1667, 0.1839], ["N", 0.5, 0.5, 0.1839], ["N", 0.6667, 0.8333, 0.1839], ["N", 0.5, 0.0, 0.1839], ["N", 0.6667, 0.3333, 0.1839], ["N", 0.8333, 0.6667, 0.1839], ["N", 0.8333, 0.1667, 0.1839], ["Ga", 0.0, 0.5, 0.2266], ["Ga", 0.1667, 0.8333, 0.2266], ["Ga", 0.0, 0.0, 0.2266], ["Ga", 0.1667, 0.3333, 0.2266], ["Ga", 0.3333, 0.6667, 0.2266], ["Ga", 0.3333, 0.1667, 0.2266], ["Ga", 0.5, 0.5, 0.2266], ["Ga", 0.6667, 0.8333, 0.2266], ["Ga", 0.5, 0.0, 0.2266], ["Ga", 0.6667, 0.3333, 0.2266], ["Ga", 0.8333, 0.6667, 0.2266], ["Ga", 0.8333, 0.1667, 0.2266], ["N", 0.1667, 0.6667, 0.2406], ["N", 0.3333, 1.0, 0.2406], ["N", 0.1667, 0.1667, 0.2406], ["N", 0.3333, 0.5, 0.2406], ["N", 0.5, 0.8333, 0.2406], ["N", 0.5, 0.3333, 0.2406], ["N", 0.6667, 0.6667, 0.2406], ["N", 0.8333, 1.0, 0.2406], ["N", 0.6667, 0.1667, 0.2406], ["N", 0.8333, 0.5, 0.2406], ["N", 0.0, 0.8333, 0.2406], ["N", 1.0, 0.3333, 0.2406], ["H", 0.3333, 1.0, 0.2628], ["H", 0.1667, 0.1667, 0.2628], ["H", 0.3333, 0.5, 0.2628], ["H", 0.5, 0.8333, 0.2628], ["H", 0.6667, 0.6667, 0.2628], ["H", 0.6667, 0.1667, 0.2628], ["H", 0.8333, 0.5, 0.2628], ["H", 0.0, 0.8333, 0.2628], ["H", 1.0, 0.3333, 0.2628], ["Al", 0.8108, 0.9788, 0.7226], ["Al", 0.2966, 0.7964, 0.6633], ["Al", 0.139, 0.7661, 0.8266], ["O", 0.2451, 0.1967, 0.849], ["N", 0.0149, 0.8105, 0.8108], ["O", 0.454, 0.9418, 0.7507], ["O", 0.4636, 0.9336, 0.6515], ["O", 0.4728, 0.6068, 0.9091], ["O", 0.5032, 0.3361, 0.8071], ["O", 0.5204, 0.0363, 0.9611], ["N", 0.839, 0.1439, 0.959], ["O", 0.1523, 0.4921, 0.7043], ["O", 0.7128, 0.9265, 0.7566], ["Al", 0.2985, 0.2482, 0.7303], ["Al", 0.6088, 0.2934, 0.7288], ["Al", 0.266, 0.734, 0.9353], ["Al", 0.6622, 0.4547, 0.7904], ["O", 0.196, 0.5762, 0.9151], ["O", 0.9243, 0.2948, 0.6884], ["O", 0.0836, 0.5903, 0.8297], ["Al", 0.8065, 0.7268, 0.8318], ["O", 0.7667, 0.4022, 0.705], ["Al", 0.3068, 0.6437, 0.7143], ["Sn", 0.5063, 0.0568, 0.8941], ["Al", 0.2757, 0.4818, 0.905], ["O", 0.5286, 0.523, 0.9601], ["O", 0.0272, 0.7704, 0.9107], ["O", 0.9409, 0.1411, 0.735], ["Al", 0.8482, 0.3095, 0.775], ["O", 0.8704, 0.801, 0.7557], ["O", 0.6736, 0.3341, 0.9605], ["O", 0.1786, 0.8793, 0.8571], ["O", 0.5218, 0.4164, 0.872], ["N", 0.6748, 0.3638, 0.6548], ["Al", 0.7703, 0.8916, 0.8728], ["Al", 0.1768, 0.2035, 0.6684], ["Al", 0.0353, 0.3124, 0.7187], ["O", 0.1378, 0.3286, 0.6506], ["O", 0.0103, 0.291, 0.9055], ["O", 0.8549, 0.1692, 0.7937], ["O", 0.673, 0.6296, 0.7059], ["Al", 0.524, 0.6807, 0.9446], ["N", 0.3834, 0.7039, 0.9587], ["O", 0.8693, 0.6548, 0.9613], ["O", 0.6969, 0.2132, 0.7529], ["O", 0.6342, 0.8113, 0.6535], ["Al", 0.8966, 0.4657, 0.8355], ["O", 0.8912, 0.8935, 0.7026], ["O", 0.5244, 0.5176, 0.6525], ["O", 0.6342, 0.4419, 0.7517], ["O", 0.3365, 0.2088, 0.9602], ["Al", 0.7118, 0.7695, 0.7776], ["Al", 0.5098, 0.3579, 0.6681], ["O", 0.1743, 0.2541, 0.7043], ["N", 0.6971, 0.1539, 0.9095], ["O", 0.5919, 0.0236, 0.8008], ["O", 0.0516, 0.033, 0.6519], ["O", 0.9887, 0.3469, 0.8424], ["O", 0.164, 0.7991, 0.9594], ["O", 0.1935, 0.8629, 0.7511], ["O", 0.3012, 0.6559, 0.7531], ["O", 0.6589, 0.7107, 0.8603], ["Al", 0.3254, 0.2559, 0.8124], ["O", 0.3153, 0.4995, 0.8657], ["O", 0.56, 0.1504, 0.6997], ["O", 0.7824, 0.353, 0.8641], ["O", 0.7173, 0.6277, 0.7999], ["O", 0.9761, 0.505, 0.6531], ["Sn", 0.075, 0.9259, 0.7734], ["Al", 0.0142, 0.8138, 0.9457], ["Al", 0.1776, 0.8977, 0.8952], ["Sn", 0.5068, 0.3607, 0.9363], ["O", 0.0127, 0.0436, 0.802], ["O", 0.3516, 0.4138, 0.7491], ["Al", 0.5329, 0.5139, 0.7321], ["Sn", 0.3628, 0.0012, 0.7187], ["Sn", 0.0926, 0.994, 0.8375], ["O", 0.4469, 0.6313, 0.7022], ["O", 0.8625, 0.6882, 0.6521], ["O", 0.913, 0.8809, 0.8575], ["N", 0.7562, 0.0355, 0.8556], ["Al", 0.8352, 0.974, 0.9441], ["O", 0.1375, 0.2971, 0.9577], ["O", 0.6848, 0.8216, 0.961], ["O", 0.2784, 0.0765, 0.8034], ["O", 0.2666, 0.6336, 0.6506], ["O", 0.1572, 0.1225, 0.7549], ["O", 0.3479, 0.5947, 0.8068], ["O", 0.4703, 0.2132, 0.9087], ["Al", 0.3029, 0.8054, 0.7677], ["O", 0.2996, 0.8384, 0.8058], ["O", 0.326, 0.8821, 0.9085], ["Al", 0.5755, 0.6597, 0.6775], ["Sn", 0.1886, 0.4698, 0.831], ["O", 0.2022, 0.0688, 0.9027], ["Al", 0.7462, 0.0179, 0.8166], ["Al", 0.6297, 0.0293, 0.7611], ["O", 0.951, 0.6849, 0.7012], ["Al", 0.7027, 0.4537, 0.875], ["N", 0.0142, 0.9863, 0.9549], ["Al", 0.8407, 0.7305, 0.7204], ["Al", 0.8415, 0.5319, 0.6748], ["O", 0.2069, 0.3219, 0.8029], ["Al", 0.0787, 0.4382, 0.6693], ["O", 0.306, 0.3282, 0.9126], ["Al", 0.6816, 0.1532, 0.948], ["O", 0.7161, 0.4779, 0.9143], ["O", 0.9548, 0.4463, 0.9569], ["O", 0.8191, 0.5783, 0.8486], ["O", 0.3116, 0.8015, 0.701], ["O", 0.1665, 0.8306, 0.6501], ["Al", 0.9925, 0.3086, 0.943], ["O", 0.4702, 0.3654, 0.7051], ["O", 0.414, 0.1775, 0.7406], ["Sn", 0.039, 0.1974, 0.7756], ["O", 0.2105, 0.01, 0.6964], ["Sn", 0.4347, 0.0443, 0.8184], ["Sn", 0.8489, 0.2162, 0.8774], ["Al", 0.627, 0.9615, 0.6676], ["Al", 0.8254, 0.4925, 0.9442], ["Al", 0.737, 0.2546, 0.6805], ["O", 0.5547, 0.6448, 0.7599], ["O", 0.7409, 0.8584, 0.8106], ["O", 0.3403, 0.2325, 0.6519], ["Al", 0.3559, 0.2223, 0.8807], ["O", 0.0201, 0.3676, 0.7583], ["N", 0.449, 0.1172, 0.8582], ["Al", 0.5048, 0.5694, 0.8726], ["O", 0.6788, 0.9772, 0.7025], ["O", 0.7913, 0.9228, 0.9092], ["Sn", 0.0331, 0.8661, 0.6762], ["Al", 0.3766, 0.5612, 0.7711], ["O", 0.8093, 0.4142, 0.799], ["O", 0.7381, 0.1272, 0.6514], ["Al", 0.1843, 0.1625, 0.9361]]}, "definitions": "The barrier for holes is the channel's valence edge less the insulator's, and that for electrons is the insulator's conduction edge less the channel's. By our own rule, the glass's valence edge passes over one filled level for every 20 anions, which in oxides usually puts it 0.2 to 0.7 eV under the highest, and with nitrogen can put it further. Its conduction edge passes over up to as many empty levels that are spread over fewer than ten atoms.", "run_times": ["r²SCAN and HSE06 on the channel's crystal (4 atoms): 11 s on 16 vCPUs (Intel Xeon).", "melt, quench and vibrations of the glass with PET-MAD, 6 runs (126 atoms): 1,376 to 3,179 s each on 4 vCPUs (AMD EPYC, Intel Xeon).", "r²SCAN relaxation of the glass in the DFT code, 6 runs (126 atoms): 186 to 390 s each on 16 vCPUs (Intel Xeon).", "levels of the glass in the DFT code, once with HSE06 and twice with dielectric-dependent PBE0, 6 runs (126 atoms): 310 to 476 s each on 16 vCPUs (Intel Xeon).", "melt and quench of the insulator on the channel with PET-MAD, 10 runs (303 atoms): 723 to 2,277 s each on 16 vCPUs (AMD EPYC, Intel Xeon).", "r²SCAN relaxation of the stack in the DFT code, 10 runs (393 atoms): 369 to 1,063 s each on 16 vCPUs (Intel Xeon)."]}